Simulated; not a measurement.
{"formula": "Cd2ZnO3", "space_group": "Imm2", "property": "point defect", "of": {"defect": "Cd on Zn's site"}, "method": {"name": "HSE06 supercell at one k-point, with the atoms held where r²SCAN left them after a search in PBEsol, and corrected for its size", "program": "VASP 6.6.1, with our DFT code for the band gap and the permittivities, and pydefect 0.10.1 for the correction"}, "notes": ["Charges from +2 to −2 were calculated, in a supercell of 54 atoms whose images lie 10.3 Å apart. There, at one mean-value k-point, away from Γ, VASP relaxed 17 defect structures with PBEsol, and then, with r²SCAN, the best at each charge that the defect held. A relaxation stops, often at its first step in the second functional, once it is predicted to gain under 4 meV more in the first or 8 meV in the second, and that gain is counted. One that runs out of steps may have up to 50 meV left. The size correction (after Kumagai and Oba) uses a static permittivity of 11.1 to 11.8 by axis, from our DFT code's perturbation theory with r²SCAN. That functional gives this crystal a direct gap of only 0.23 eV, so the permittivity is a rough one, from a coarse k-mesh that avoids the points of high symmetry.", "VASP then ran HSE06 on one of the defect's structures and on the perfect cell, with the atoms held. Those are the states that were stable in r²SCAN or might become so, and the hybrid hasn't tested any other charge. The valence-band top is the perfect cell's highest level, moved by r²SCAN's step from its k-point to the true top, and the gap of 1.3 eV is HSE06's by our DFT code.", "An electron that might trap itself beside it wasn't sought. Only the nearest neighbours are listed, so longer bonds may be left out.", "The remaining notes are on the crystal's structure and ground state.", "The gap of an oxide of Zn, Cd, In or tetravalent Sn in r²SCAN is often half the real one."], "values": {"host_band_gap_eV": 1.26, "stable_charges": [0], "transition_levels": []}, "structure": {"cell": {"a": 3.42, "b": 10.414, "c": 4.924}, "sites": [["Cd", "4d", 0, 0.3369, 0], ["Zn", "2a", 0, 0, 0.0044], ["O", "2b", 0, 0.5, 0.7157], ["O", "4d", 0, 0.1548, 0.7773]], "relaxed_in": "r²SCAN", "starting_structure": "a calculated one from the Alexandria database"}, "ground_state": {"method": "r²SCAN", "program": "our DFT code", "energy_above_hull_meV_per_atom": 77, "magnetic_order": "none"}, "notes_on_the_results": {"notes": ["The defect is neutral at every Fermi level, with no level found in the gap. No positive state was found to be stable in the gap. No negative state was found to be stable in the gap.", "Counting from the valence-band top, the study from r²SCAN's energies, in the same gap, has no level in the gap.", "At a charge of 0, it has 4 O at 2.15 to 2.18 Å, where Zn had 4 O at 1.96 to 2.00 Å."], "on_the_method": {"known_error": "This sort of defect wasn't checked systematically, but donors' levels deeper than 0.1 eV were 0.3 eV from measured ones on average, and anion vacancies' 0.5 eV."}}, "run_times": {"this_property": ["Our DFT code, r²SCAN single point (6 atoms, 120 k-points): 5 s on 4 vCPUs (Intel Xeon 6975P-C).", "Our DFT code, HSE06 single point (6 atoms, 243 k-points): 35 s on 16 vCPUs (AMD EPYC).", "Our DFT code, r²SCAN single point with band energies (6 atoms, 243 k-points, bands at 4 k-points): 11 s on 4 vCPUs (Intel Xeon 6975P-C).", "Our DFT code, r²SCAN DFPT permittivity and Born charges with their ground state (6 atoms, 135 k-points): 6.2 min on 4 vCPUs (AMD EPYC 7R32).", "Our DFT code, r²SCAN DFPT Γ-point phonons with their ground state (6 atoms, 135 k-points): 12 min on 4 vCPUs (Intel Xeon 6975P-C).", "pydefect, finite-size charge corrections, 15 runs: 2 to 3 s each on 4 vCPUs (AMD EPYC), summing to 39 s.", "Its runs, timed or not, include those on the perfect crystal, and the semilocal search for the defect's structures."]}}